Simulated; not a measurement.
{"film": "amorphous In–Ga oxide (In:Ga = 2:1)", "defect": "one N in place of an O", "series": "N atoms in place of O in amorphous In–Ga oxide (In:Ga = 2:1), from site to site", "method": "Plane-wave PAW DFT in our DFT code, at the one k-point (¼, ¼, ¼) and at the film's own fixed lattice. r²SCAN found the structures, with the middle of a smooth cutoff at 330 eV in the searches and then at 540 eV. HSE06, DD-PBE0 and HISS are single points at those structures, at 510 eV. DD-PBE0 has 1/ε∞ = 0.259 of exact exchange, by the film's calculated ε∞, and HISS is a double range-separated hybrid. An even number of electrons was relaxed without spin, and then tested for a lower magnetic state in r²SCAN, but not in the hybrids. \"HSE06, relaxed\" is no single point, but has each structure converged again in HSE06. At each charge DFT relaxed starting structures about the site. Where a first round of those gave a form of the wanted sort, with an even number of electrons, a learned potential proposed more. The lowest form of that sort was taken, which needn't be the lowest in the cell. Where hops were searched, it then settled, step by step, into any lower minimum that it reaches with its charge kept, either over less than 0.2 eV or, if that minimum is no hop away, by a way no higher than its lowest hop. The film wasn't annealed about it. At −1 it's the ion N³⁻ at the chosen O's site, or within 2.5 Å of it. At 0 that N has one hole, and at +1 it's bonded to a neighbouring O, wherever the two then lie. A lone N with two holes, or one that is bonded to several O, wasn't searched. A single hole counts as trapped if two atoms have at least 0.45 of its spin in r²SCAN, by Hirshfeld's moments. r²SCAN tends to spread a hole, and to distort the film too little about it. It may find none where a hybrid would, and the hybrids' single points may bind one too weakly. That, or a missed form, would make the correlation energy U too low. A formation energy has the Fermi level at the same method's conduction edge, counts N from ½N₂ and O from ½O₂ at rest, and has Kumagai and Oba's correction for a charge's images. A level (q/q′) is the Fermi level at which those charges' lowest forms tie. Unless they say otherwise, levels are counted from the same method's conduction edge in the perfect cell, with its atoms at rest, so a positive one is in the band. The valence edge is that cell's highest filled level, and a level under it means that the holes would rather be in the band. Two charges' forms may lie at different places, and what is calculated from both then includes the energy of that move. The edges are from a 2×2×2 mesh through Γ. Electrons that spread over more than a quarter of the atoms are the band's, and give no value. Atoms' charges and spins, lengths and harmonic wavenumbers are r²SCAN's, the last with all but the defect's own atoms held. A free energy adds the ideal gases, those atoms' modes and an O₂'s spin states, less the chosen O's three modes for each O of the film that those atoms include or replace, and no other change in the film's vibrations or edges. To see whether the glass itself had relaxed, each of r²SCAN's forms was undone and relaxed, which can miss a gain. A form one hop away wasn't, and may include one. It's the end of a hop that was recorded, and others may end lower. In, Ga and Zn count as bonded to O, F or N within 2.65, 2.35 and 2.5 Å, and to Cl within 0.35 more. Two anions are bonded within 2.1 Å, or 2.3 with Cl. A metal's count of O leaves out an added O₂. Its bond to O is broken or made if it passes that length by 0.15 Å on both sides. Coordinates are in Å from the middle of the defect's anions, or from the O that has most of a lone hole, as are a form's distances to the chosen site and to other forms. The film's change leaves out any atom that is added or taken out, with its bonds.", "film's_making": "The film is modelled by 8 cubic, periodic and stoichiometric cells of 180 atoms, with no surface and no hydrogen of their own. A learned potential cooled each from a melt, at 10 K/ps from 1,900 to 700 K, at no pressure. r²SCAN relaxed the cells to zero pressure, though a cube keeps a shear stress of about 1 GPa, and aged them: it put a vacancy (neutral, and +2) or a proton at each O, or a hydride beside each metal atom, relaxed, undid that and relaxed again, and kept any form that was over 0.04 eV lower with no O–O or metal–metal bond. A wider search can still find lower ones. A sputtered or ALD film isn't made so, and its structure may differ.", "known_errors": "At 30 sites of ten such defects in three compositions, r²SCAN's search was repeated with up to twice the starts and other random shakes. Of their 55 forms, 51 kept their energy within 0.05 eV. The other four differed by 0.3 to 0.5 eV (20 to 35% of r²SCAN's mean gap), two each way, so a search can miss a lower form. In cells four times as large, relaxed again in r²SCAN at the lower cutoff and with no new search, 55 formation energies moved by 0.13 eV, and 39 levels by 0.12 (root mean squares; both about 9% of that gap). Those of charged added O, of two holes and of two trapped electrons moved by up to 0.5. At the same structures, 16 r²SCAN levels differed in VASP by 0.04 eV, and 47 formation energies by 0.08 (root mean squares; 3 and 6% of that gap). From each method's conduction edge, 27 two-electron levels of added O, and of N, F or Cl in an O's place, lay on average 0.60 eV higher in r²SCAN than in the RPA with G₀W₀'s edge, and 0.42 higher in HSE06 (20 and 14% of G₀W₀'s gap). DD-PBE0's and HISS's differed from the RPA's by 2 and 4% of it (root mean squares).", "lab_check": "No energy or level of this defect in an amorphous film was compared with a measurement, so those and their trends with composition are unchecked. In crystals, the enthalpies of making Zn₃N₂, GaN and InN from their metals' oxides and N₂, with O₂ given off, were compared with measured ones, at 298 K and with r²SCAN's harmonic modes. HSE06's were 8% too low (0.39 eV for each N; a root mean square), which misses our bar of 0.2 eV, DD-PBE0's 8%, r²SCAN's 6% and HISS's 3%. HSE06's changes between metals were off by 22% of the measured changes, within our bar of 50%. In crystalline ZnO, the (0/−1) level's depth under the conduction edge was compared with a measured optical threshold. HSE06's was 45% too shallow (0.95 eV), which misses our bar of 0.3 eV, r²SCAN's 72%, DD-PBE0's 30% and HISS's 27%, though a threshold can overstate a level's depth. There HSE06 puts most of the neutral form's hole on N, as is observed. The level's change between oxides is unchecked. HSE06's gap of amorphous InGaZnO₄ is 21% under measured ones, and DD-PBE0's and HISS's are 8 to 9% over.", "cell": {"atoms": "In48 Ga24 O108", "side_Å": 13.21, "film's_density_g/cm³": 6.44}, "site": "cell 7, site 137 (In4), an O that was chosen at random, apart from its cell's others", "that_O_in_the_perfect_film": {"its_metals_(and_how_many_O_each_has)": "In at 2.12 Å (5 O), In at 2.15 Å (6 O), In at 2.24 Å (6 O), In at 2.26 Å (6 O)", "Bader_charge_e": -1.28, "electron's_potential_energy_over_the_mean_at_O_eV": -0.06, "atoms_within_3.5_Å_of_it_xyz": "O 0.00 0.00 0.00; In -1.23 1.38 1.02; In 0.62 -1.23 -1.65; In 0.67 -1.45 1.56; In 1.59 1.59 -0.22; O 2.10 0.46 1.44; O 0.76 -2.78 -0.23; O -2.45 0.24 -1.55; O 2.55 0.10 -1.53; O 0.16 2.90 0.66; O -2.04 -2.22 0.25; O -2.32 -0.13 2.16; O 0.29 -0.13 -3.41; Ga -2.79 -1.55 -1.27; O -1.30 -2.23 -2.27"}, "cell's_gap_eV": {"r²SCAN": 1.38, "HSE06": 2.38, "DD-PBE0": 3.15, "HISS": 3.3, "HSE06, relaxed": 2.45}, "calculated_static_permittivity_in_the_correction": 14.8, "charges": [{"charge": "+1", "starting_structures": "33", "it_is": "N bonded to an O", "bonds": ["O–N at 1.500 Å"], "its_anions": [{"atom": "O", "its_metals_(and_how_many_O_each_has)": "Ga at 1.91 Å (4 O), In at 2.30 Å (6 O), In at 2.49 Å (7 O)", "Bader_charge_e": -0.91}, {"atom": "N", "its_metals_(and_how_many_O_each_has)": "In at 2.15 Å (4 O), In at 2.19 Å (5 O), In at 2.24 Å (5 O)", "Bader_charge_e": -0.84}], "from_the_chosen_site_Å": 1.55, "film's_change": {"furthest_move": "O by 0.91 Å", "move_over_0.5_Å": "2 O", "bonds_made": "2 In–O"}, "atoms_within_3.5_Å_xyz": "O -0.59 -0.47 0.00; N 0.59 0.47 0.00; Ga -1.60 -0.40 -1.62; In 1.88 -0.58 1.42; In -0.07 2.34 0.83; In 1.75 -0.25 -1.78; O -1.35 0.96 2.06; O -0.17 -1.43 -2.32; O -1.31 1.35 -1.98; O 1.90 -1.93 -0.43; In -1.57 -1.17 1.95; In 0.04 -2.83 -0.49; O 0.41 -1.72 2.32; O -1.95 -2.68 0.52", "its_own_atoms'_wavenumbers_cm⁻¹": [783, 639, 606, 484, 352, 332], "highest_filled_Kohn–Sham_level,_where_it's_over_the_valence_edge_and_lies_at_the_defect,_from_the_conduction_edge_eV": {"HSE06, relaxed": -2.28}, "formation_energy_eV": {"r²SCAN": 4.57, "HSE06": 4.52, "DD-PBE0": 4.87, "HISS": 4.97, "HSE06, relaxed": 4.56}, "of_which_the_images'_correction_in_r²SCAN_eV": 0.08, "to_add_for_a_free_energy_eV": {"against": "1 bar of N₂ and 0.2 bar of O₂", "100 °C": -0.03}}, {"charge": "0", "starting_structures": "8, of which 1 shared their charge with a band, or had no bond to hold it", "its_anions": [{"atom": "N", "its_metals_(and_how_many_O_each_has)": "In at 2.15 Å (4 O), In at 2.19 Å (5 O), In at 2.20 Å (5 O), In at 2.33 Å (5 O)", "Bader_charge_e": -1.17, "spin": 0.69}], "atoms_with_at_least_0.1_of_the_hole's_spin": [{"atom": "N", "its_metals_(and_how_many_O_each_has)": "In at 2.15 Å (4 O), In at 2.19 Å (5 O), In at 2.20 Å (5 O), In at 2.33 Å (5 O)", "Bader_charge_e": -1.17, "spin": 0.69, "is_the_defect's_own_atom": true}, {"atom": "O", "its_metals_(and_how_many_O_each_has)": "Ga at 1.87 Å (4 O), In at 2.07 Å (5 O), In at 2.20 Å (6 O), In at 2.49 Å (5 O)", "Bader_charge_e": -1.27, "spin": 0.14, "from_the_first_Å": 2.49, "is_the_defect's_own_atom": false}], "from_the_chosen_site_Å": 0.07, "film's_change": {"furthest_move": "O by 0.11 Å"}, "atoms_within_3.5_Å_xyz": "N 0.00 0.00 0.00; In -1.22 1.45 1.01; In 0.66 -1.21 -1.71; In 0.59 -1.48 1.51; In 1.56 1.69 -0.34; O 2.05 0.53 1.31; O -2.43 0.27 -1.60; O 0.76 -2.82 -0.32; O -2.02 -2.16 0.20; O 2.57 0.17 -1.62; O 0.16 2.99 0.61; O -2.37 -0.09 2.13; Ga -2.78 -1.52 -1.32; O -1.30 -2.24 -2.30; O 0.28 -0.13 -3.47", "formation_energy_eV": {"r²SCAN": 4.39, "HSE06": 4.42, "DD-PBE0": 4.43, "HISS": 4.52, "HSE06, relaxed": 4.42}}, {"charge": "−1", "starting_structures": "20", "it_is": "a nitride ion", "its_anions": [{"atom": "N", "its_metals_(and_how_many_O_each_has)": "In at 2.10 Å (4 O), In at 2.13 Å (4 O), In at 2.14 Å (5 O), In at 2.16 Å (5 O)", "Bader_charge_e": -1.53}], "from_the_chosen_site_Å": 0.22, "film's_change": {"furthest_move": "O by 0.84 Å", "move_over_0.5_Å": "1 O", "bonds_broken": "1 In–O", "bonds_made": "1 In–O and 1 Ga–O"}, "atoms_within_3.5_Å_xyz": "N 0.00 0.00 0.00; In -1.35 1.36 0.86; In 0.37 -1.53 1.43; In 0.43 -1.21 -1.70; In 1.42 1.58 -0.38; O 0.56 -2.90 -0.35; O 2.46 0.13 -1.69; O 2.48 1.06 1.34; O 0.02 2.98 0.53; O -2.21 -2.20 0.17; O -2.62 0.22 -1.69; O -2.56 -0.14 2.07; O -0.68 1.75 2.92", "its_own_atoms'_wavenumbers_cm⁻¹": [665, 561, 435], "highest_filled_Kohn–Sham_level,_where_it's_over_the_valence_edge_and_lies_at_the_defect,_from_the_conduction_edge_eV": {"r²SCAN": -0.74, "HSE06": -1.6, "DD-PBE0": -2.37, "HISS": -2.43, "HSE06, relaxed": -1.7}, "formation_energy_eV": {"r²SCAN": 4.14, "HSE06": 3.82, "DD-PBE0": 3.5, "HISS": 3.52, "HSE06, relaxed": 3.79}, "of_which_the_images'_correction_in_r²SCAN_eV": 0.09, "to_add_for_a_free_energy_eV": {"against": "1 bar of N₂ and 0.2 bar of O₂"}}], "between_the_charges'_forms_in_r²SCAN_Å": {"+1 and 0": 1.5, "+1 and −1": 1.7, "0 and −1": 0.2}, "levels_from_the_conduction_edge_eV": {"(+1/−1)": {"r²SCAN": -0.21, "HSE06": -0.35, "DD-PBE0": -0.69, "HISS": -0.73, "HSE06, relaxed": -0.39}, "(+1/0)": {"r²SCAN": -0.18, "HSE06": -0.1, "DD-PBE0": -0.44, "HISS": -0.45, "HSE06, relaxed": -0.15}, "(0/−1)": {"r²SCAN": -0.25, "HSE06": -0.6, "DD-PBE0": -0.93, "HISS": -1.0, "HSE06, relaxed": -0.62}}, "those_levels_over_the_valence_edge_eV": {"(+1/−1)": {"r²SCAN": 1.16, "HSE06": 2.03, "DD-PBE0": 2.47, "HISS": 2.58, "HSE06, relaxed": 2.06}, "(+1/0)": {"r²SCAN": 1.2, "HSE06": 2.28, "DD-PBE0": 2.72, "HISS": 2.85, "HSE06, relaxed": 2.3}, "(0/−1)": {"r²SCAN": 1.13, "HSE06": 1.78, "DD-PBE0": 2.22, "HISS": 2.3, "HSE06, relaxed": 1.83}}, "correlation_energy_U,_the_second_electron's_level_less_the_first's_eV": {"r²SCAN": -0.07, "HSE06": -0.5, "DD-PBE0": -0.5, "HISS": -0.55, "HSE06, relaxed": -0.47}, "stablest_of_these_charges_at_the_conduction_edge,_before_any_hop": {"r²SCAN": "−1", "HSE06": "−1", "DD-PBE0": "−1", "HISS": "−1", "HSE06, relaxed": "−1"}, "those_methods_agree_on_it": true, "formation_energy_of_this_site's_bare_vacancy,_before_any_settling_elsewhere,_by_charge_eV": {"+2": {"r²SCAN": 3.36, "HSE06": 3.41, "DD-PBE0": 4.11, "HISS": 4.44, "HSE06, relaxed": 3.5}, "0": {"r²SCAN": 3.76, "HSE06": 3.58, "DD-PBE0": 3.63, "HISS": 4.14, "HSE06, relaxed": 3.57}}, "energy_of_filling_it_from_½N₂,_with_electrons_at_the_conduction_edge_eV": {"from charge 0 to −1": {"r²SCAN": 0.39, "HSE06": 0.24, "DD-PBE0": -0.13, "HISS": -0.62, "HSE06, relaxed": 0.22}, "from charge +2 to −1": {"r²SCAN": 0.78, "HSE06": 0.41, "DD-PBE0": -0.62, "HISS": -0.92, "HSE06, relaxed": 0.29}}, "note_on_the_runs": "A run of rough relaxations has up to four, with the time of all and the steps of the longest.", "run_times": ["rough r²SCAN relaxations of a search, in our DFT code, 26 runs (180 atoms): 137 to 1,240 s each on 4 vCPUs (AMD EPYC, Intel Xeon).", "relaxations with a learned potential, and not DFT, 2 runs (180 atoms): 7 s each on one shared H100.", "r²SCAN relaxation and single point, in our DFT code, 3 runs (180 atoms): 287 to 1,170 s each on 8 vCPUs (AMD EPYC, Intel Xeon).", "single points in HSE06, DD-PBE0, HISS, with the search for lower states, in our DFT code, 3 runs (180 atoms): 41 to 91 s each on one H100.", "HSE06 relaxation and single point, in our DFT code, 3 runs (180 atoms): 34 to 58 s each on one H100.", "r²SCAN force constants by finite differences, in our DFT code, 3 runs (180 atoms): 193 to 492 s each on 8 vCPUs (AMD EPYC).", "the molecule N₂ in each method, with its modes, in our DFT code (2 atoms): 376 s on 8 vCPUs (Intel Xeon).", "the molecule O₂ in each method, in our DFT code (2 atoms): 82 s on one H200.", "rough r²SCAN relaxations of a search, in our DFT code (180 atoms): 7 s on one H200.", "r²SCAN relaxation and single point, in our DFT code (180 atoms): 15 s on one H200.", "single points in HSE06, DD-PBE0, HISS, with the search for lower states, in our DFT code (180 atoms): 40 s on one H200.", "HSE06 relaxation and single point, in our DFT code (180 atoms): 25 s on one H200.", "single points in r²SCAN, HSE06, DD-PBE0, HISS, with the search for lower states, in our DFT code (180 atoms): 129 s on one H200.", "single points in HSE06, with the search for lower states, in our DFT code (180 atoms): 40 s on one H200."]}